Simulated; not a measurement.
{"formula": "ZrSnS3", "space_group": "Pnma", "property": "the optical frequencies, with the atoms that move in each", "method": {"name": "lattice dynamics at Γ, starting from the crystal as relaxed in vdW-DF3-opt2", "program": "VASP 6.6.1", "run_in": "vdW-DF3-opt2", "as_run": ["VASP calculated the vibrations at Γ from displacements in vdW-DF3-opt2, for the relaxed crystal."], "in_general": "The harmonic frequencies at the zone centre of the primitive cell are calculated in the ground state's own method and magnetic order, for a metal or an insulator. They leave out the longitudinal shift, anharmonicity and the rest of the zone, so they can't show that a crystal is stable. Against 15 or more crystals' measurements, r²SCAN's and HSE06's highest frequency was typically 2 or 3% off, more if soft. Our DFT code gives the force constants, or VASP the forces on displaced atoms, from which our own scripts take them. The scripts impose the crystal's symmetry and the acoustic sum rule, and find the modes."}, "notes": ["VASP calculated the vibrations at Γ from displacements in vdW-DF3-opt2, for the relaxed crystal."], "structure": {"cell": {"a": 9.211, "b": 3.723, "c": 13.735}, "sites": [["Zr", "4c", 0.1636, 0.25, 0.0477], ["Sn", "4c", 0.0379, 0.25, 0.6711], ["S", "4c", 0.0103, 0.25, 0.8912], ["S", "4c", 0.1682, 0.25, 0.4893], ["S", "4c", 0.2722, 0.25, 0.2175]], "relaxed_in": "vdW-DF3-opt2", "starting_structure": "a measured one from the Crystallography Open Database"}, "values": {"lowest_optical_vibration_at_Γ_in_cm⁻¹": 32, "highest_vibration_at_Γ_without_the_longitudinal_shift_in_cm⁻¹": 329}, "notes_on_the_results": {"notes": ["Optical vibrations at Γ in cm⁻¹, each with the element that has the largest share of its kinetic energy: 32 (42% Sn), 32 (42% Sn), 41 (89% Sn), 45 (86% Sn), 50 (79% Sn), 52 (82% Sn), 53 (81% Sn), 61 (49% Sn), 62 (66% Sn), 66 (60% Zr), 66 (45% Sn), 68 (48% Sn), 74 (57% Zr), 77 (58% Zr), 79 (80% Zr), 80 (82% Zr), 84 (78% Sn), 112 (44% Sn), 114 (46% Sn), 154 (50% Zr), 156 (59% Zr), 168 (66% S), 168 (70% S), 174 (88% S), 179 (84% S), 188 (87% S), 190 (85% S), 190 (87% S), 197 (87% S), 211 (91% S), 211 (91% S), 213 (90% S), 215 (90% S), 229 (75% S), 229 (77% S), 236 (99% S), 236 (99% S), 241 (87% S), 245 (99% S), 245 (99% S), 250 (82% S), 257 (86% S), 258 (83% S), 262 (95% S), 279 (76% S), 279 (98% S), 284 (72% S), 285 (80% S), 296 (83% S), 299 (58% S), 304 (75% S), 310 (93% S), 315 (98% S), 316 (95% S), 320 (96% S), 326 (75% S), 329 (67% S). In a polar crystal these are the transverse frequencies.", "Each element's frequency in cm⁻¹, if one of its atoms moved in every primitive cell, all in step, with the other atoms held, as a root mean square over sites and directions: Zr 165, Sn 101 and S 235. That leaves out the forces between an atom and its own copies, the nearest 3.7 Å away, so an atom that moved alone could be far faster. The root mean square of all the frequencies at Γ, with the three acoustic ones as zero, is 202 cm⁻¹."]}, "run_times": {"this_calculation": ["VASP, vdW-DF3-opt2 forces in one displaced cell for Γ phonons, 40 runs (20 atoms): from 3.5 min (60 k-points) to 50 min (198 k-points) on 16 vCPUs, summing to 8.8 h."]}}